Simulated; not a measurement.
{"formula": "CrMn3Ir12", "space_group": "P4/mmm", "property": "magnetic ground state among collinear orders", "method": {"name": "r²SCAN", "program": "dft", "known_error": "On metals of V to Ni other than oxides and halides in our tests, it told rightly whether a magnet has a net moment or is an antiferromagnet in 82 of 96, made strong magnets' net moments 14% too large on average, and gave moments to 13 of 22 that have no magnetic order. Its competing phases and elements may have used any of our builds. Put on one zero, their energies agreed within 0.13 meV per atom in nine of ten, but about one magnetic run in fifty ended in another state."}, "notes": ["The moments are spins alone, and a site's is that within a sphere whose radius is about 0.4 of its atom's shortest bond.", "A label such as Mn1 counts that element's sites, in the structure's order.", "The values with spin–orbit coupling rest on a further run, with no atom moved and the spins started along c. All the others leave it out.", "The polarisation is averaged over about 0.1 eV.", "Moments that are too large can reverse the polarisation's sign, as they do in iron.", "r²SCAN puts the magnetic metals Cr, Fe and Co too low in energy beside many of their compounds, so one that has been made can seem unstable, most of all where that element is among its competing phases.", "In our tests r²SCAN made most magnetic metals' net moments too large, a few by over half. A weak moment can be several times too large, and even a large one may not be real."], "caution": "Some of these results are doubtful; see the notes after them.", "values": {"magnetic_order": "ferrimagnetic", "kind_of_order_is_decided_in_this_method": true, "net_moment_μB_per_formula_unit": 3.79, "magnetisation_T": 0.2, "site_moments_μB": {"Cr": 2.16, "Mn1": -3.41, "Mn2": 3.43, "Ir1": -0.35, "Ir3": -0.15, "Ir4": -0.26}, "spin_polarisation_at_fermi_level_percent": 21, "with_spin_orbit": {"sizes_of_spin_moments_μB": {"Cr": 2.17, "Mn": 3.42, "Ir": {"from": 0.02, "to": 0.34}}, "net_spin_moment_μB_per_formula_unit": 3.83}, "without_it_on_the_same_k_points": {"sizes_of_spin_moments_μB": {"Cr": 2.14, "Mn": 3.43, "Ir": {"from": 0.0, "to": 0.35}}, "net_spin_moment_μB_per_formula_unit": 3.67}, "list_of_orders": [{"order": "the ground state's order (spins opposed in all of the Mn1–Mn2 pairs at 3.81 Å, none of the Cr–Cr pairs at 3.81 Å and none of the Cr–Mn2 pairs at 3.82 Å)", "energy_meV_per_magnetic_atom": -18.0}, {"order": "parallel spins", "energy_meV_per_magnetic_atom": 0}, {"order": "spins opposed in half of the Mn1–Mn2 pairs at 3.81 Å, none of the Cr–Cr pairs at 3.81 Å and half of the Cr–Mn2 pairs at 3.82 Å", "energy_meV_per_magnetic_atom": 13.3}, {"order": "Cr opposed to Mn (spins opposed in none of the Mn1–Mn2 pairs at 3.81 Å, none of the Cr–Cr pairs at 3.81 Å and all of the Cr–Mn2 pairs at 3.82 Å)", "energy_meV_per_magnetic_atom": 37}]}, "structure": {"cell": {"a": 3.81, "c": 15.299}, "sites": [["Cr", "1a", 0, 0, 0], ["Mn", "1b", 0, 0, 0.5], ["Mn", "2g", 0, 0, 0.2489], ["Ir", "1c", 0.5, 0.5, 0], ["Ir", "1d", 0.5, 0.5, 0.5], ["Ir", "2h", 0.5, 0.5, 0.2494], ["Ir", "4i", 0, 0.5, 0.1229], ["Ir", "4i", 0, 0.5, 0.3746]], "relaxed_in": "r²SCAN", "starting_structure": "a calculated one from the Alexandria database"}, "ground_state": {"method": "r²SCAN", "program": "dft", "energy_above_hull_meV_per_atom": 16}, "notes_on_the_results": {"notes": ["By their coarse meshes of k-points, the list's energies can be several meV off.", "Spins are parallel out to 3.81 Å, and opposed in all of the Mn1–Mn2 pairs at 3.84 Å and in none of the Cr–Mn2 pairs at 5.39 Å.", "This is the lowest state found from 20 collinear starts. The list's distances and energies, per Cr or Mn atom, are from rougher runs with fewer k-points, on the structure relaxed from parallel spins. With the two compared states relaxed and with the full k-points, this state lies 22 meV per Cr or Mn atom below parallel spins. The list leaves out further states, from +22 up."]}}